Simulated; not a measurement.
{"formula": "Zn2TeF8", "space_group": "C2/m", "property": "Bader charges", "method": {"name": "r²SCAN, with Bader's analysis of the density", "program": "our DFT code", "known_error": "In our tests on over 100 crystals, our DFT code's and VASP's mean charges of an element differed by 0.01 e in the median, and by about 0.3 e at most, in perchlorates, where our DFT code's match a calculation with all the electrons."}, "notes": ["A Bader charge is not an oxidation state: in a salt it's usually smaller, and in an alloy it also counts how the atoms share the space.", "Our own script averages the atoms' charges, and gives any maximum of the density on a bond between two like atoms of a non-metal or metalloid to those atoms.", "The values leave out spin–orbit coupling.", "The remaining notes are on the crystal's structure and ground state.", "The gap of a halide in r²SCAN is typically 25 to 35% too narrow, by our tests."], "structure": {"cell": {"a": 9.653, "b": 7.119, "c": 4.197, "beta": 91.54}, "sites": [["Zn", "4i", 0.3835, 0, 0.7388], ["Te", "2a", 0, 0, 0], ["F", "4i", 0.1802, 0, 0.739], ["F", "4i", 0.4073, 0, 0.2459], ["F", "8j", 0.1016, 0.215, 0.2476]], "relaxed_in": "r²SCAN", "starting_structure": "a calculated one from the Alexandria database"}, "values": {"mean_charges_e": {"Zn": 1.54, "Te": 2.8, "F": -0.74}, "mean_basin_volumes_Å3": {"Zn": 8.8, "Te": 13.2, "F": 14.2}}, "ground_state": {"method": "r²SCAN", "program": "our DFT code", "energy_above_hull_meV_per_atom": 130, "magnetic_order": "none"}, "run_times": {"this_property": ["Our DFT code, r²SCAN single point with Bader charges (11 atoms, 288 k-points): 25 s on 4 vCPUs (AMD EPYC)."]}}